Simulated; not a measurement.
{"material": "amorphous B₀.₇Si₀.₃O₁.₆₅ on 4H-SiC", "family": "amorphous insulators on GaN and silicon carbide", "design": {"channel": "4H-SiC", "host": "B", "guest": "Si", "share": 0.3, "nitrogen": 0}, "what": "one periodic stack of amorphous B₀.₇Si₀.₃O₁.₆₅ and 4H-SiC(0001), with two interfaces", "formula": "B30C120H24O83Si133", "method": "Quenched from the melt with the learned potential PET-MAD, and partly relaxed in r²SCAN with the channel's inner planes held. The barriers use this stack's line-up, HSE06 edges for the channel, and dielectric-dependent PBE0 edges for the vibrating glass. The channel is two mirrored halves, whose backs are capped with hydrogen and face each other across a gap.", "check_against_measurements": {"summary": "Barriers for holes were compared with 18 photoemission values from three groups, mostly of simple oxides on GaN. A change of insulator within one group's values was 0.63 eV off, against 1.03 eV for predicting no change, but among the metal oxides alone it was hardly better than predicting no change. Barriers for electrons failed the same check (1.6 eV off, no better than no change), and oxynitrides, the interface's own dipole and the other properties are unchecked.", "properties": {"barrier for holes": {"bar": "missed, with an error in a change of 0.63 eV, where 0.5 was allowed and predicting no change gives 1.03", "least_change_taken_as_resolved": "0.65 eV"}}, "failed": {"barrier for electrons": "an error in a change of 1.63 eV, against a bar of 0.50 and 1.60 for predicting no change"}}, "known_limit": "Against 12 measured cases on GaN and SiC, ten of this method's conduction edges were within about 0.8 eV, as often high as low. MgO's was about 3 eV too low, and that of an oxide of Al and Ti 1.5 eV too high. So a change in the barrier for electrons between insulators was no better than predicting none.", "caveats": ["By our own rule, a cell is partly crystallised if its cations' strongest Bragg peak is over half a perfect crystal's. Glassy ones have 0.15 to 0.4 of it, and some lie between.", "The hybrid's gaps of these glasses can miss those of real films by about 2 eV either way. Silica's is 9.9 eV against a measured 8.9 (Afanas'ev and Stesmans, 2000), and MgO's barriers on GaN are 2.3 eV for holes and 0.1 for electrons, against a measured 1.2 and 2.8 (Supardan and colleagues, 2019)."], "quench_ps": 13.8, "partly_crystallised": false, "strongest_bragg_peak_of_the_cations": 0.146, "barriers_ev": {"electrons": 3.681, "holes": 3.39}, "r2scan_gap_at_one_k_point_ev": 3.152, "largest_force_left_ev_angstrom": 0.156, "structure_from_learned_potential": {"lattice_angstrom": [[9.228, 5.328, 0.0], [-9.228, 5.328, 0.0], [0.0, 0.0, 45.839]], "sites_fractional": [["Si", 0.0003, 0.4998, 0.5976], ["Si", 0.1636, 0.8299, 0.595], ["Si", 0.9989, 0.0111, 0.5968], ["Si", 0.1659, 0.3369, 0.597], ["Si", 0.333, 0.6717, 0.5959], ["Si", 0.3269, 0.1586, 0.5994], ["Si", 0.502, 0.497, 0.5979], ["Si", 0.6618, 0.828, 0.598], ["Si", 0.5014, 0.0037, 0.5979], ["Si", 0.6642, 0.3388, 0.5982], ["Si", 0.8451, 0.6796, 0.5994], ["Si", 0.8241, 0.1616, 0.598], ["C", 0.1641, 0.6642, 0.5823], ["C", 0.3328, 0.998, 0.5842], ["C", 0.1689, 0.1711, 0.5839], ["C", 0.3359, 0.503, 0.585], ["C", 0.5016, 0.8373, 0.5837], ["C", 0.4939, 0.3278, 0.5843], ["C", 0.6701, 0.6656, 0.5851], ["C", 0.8272, 0.9976, 0.5839], ["C", 0.6652, 0.172, 0.5843], ["C", 0.8349, 0.5058, 0.5855], ["C", 0.0022, 0.8429, 0.5833], ["C", 0.9951, 0.3301, 0.5844], ["Si", 0.166, 0.6659, 0.542], ["Si", 0.3337, 0.0002, 0.5429], ["Si", 0.1677, 0.1674, 0.5428], ["Si", 0.334, 0.5002, 0.5431], ["Si", 0.5007, 0.8345, 0.5427], ["Si", 0.4983, 0.3316, 0.5431], ["Si", 0.6679, 0.6664, 0.5434], ["Si", 0.8319, 0.9992, 0.5428], ["Si", 0.6665, 0.168, 0.543], ["Si", 0.8335, 0.5014, 0.5435], ["Si", 0.9997, 0.835, 0.5425], ["Si", 0.9986, 0.3324, 0.543], ["C", 0.1667, 0.5, 0.5293], ["C", 0.3333, 0.8333, 0.5293], ["C", 0.1667, 1.0, 0.5293], ["C", 0.3333, 0.3333, 0.5293], ["C", 0.5, 0.6667, 0.5293], ["C", 0.5, 0.1667, 0.5293], ["C", 0.6667, 0.5, 0.5293], ["C", 0.8333, 0.8333, 0.5293], ["C", 0.6667, 1.0, 0.5293], ["C", 0.8333, 0.3333, 0.5293], ["C", 0.0, 0.6667, 0.5293], ["C", 0.0, 0.1667, 0.5293], ["Si", 0.1667, 0.5, 0.488], ["Si", 0.3333, 0.8333, 0.488], ["Si", 0.1667, 1.0, 0.488], ["Si", 0.3333, 0.3333, 0.488], ["Si", 0.5, 0.6667, 0.488], ["Si", 0.5, 0.1667, 0.488], ["Si", 0.6667, 0.5, 0.488], ["Si", 0.8333, 0.8333, 0.488], ["Si", 0.6667, 1.0, 0.488], ["Si", 0.8333, 0.3333, 0.488], ["Si", 0.0, 0.6667, 0.488], ["Si", 0.0, 0.1667, 0.488], ["C", 0.1667, 0.6667, 0.4742], ["C", 0.3333, 0.0, 0.4742], ["C", 0.1667, 0.1667, 0.4742], ["C", 0.3333, 0.5, 0.4742], ["C", 0.5, 0.8333, 0.4742], ["C", 0.5, 0.3333, 0.4742], ["C", 0.6667, 0.6667, 0.4742], ["C", 0.8333, 0.0, 0.4742], ["C", 0.6667, 0.1667, 0.4742], ["C", 0.8333, 0.5, 0.4742], ["C", 0.0, 0.8333, 0.4742], ["C", 0.0, 0.3333, 0.4742], ["Si", 0.1667, 0.6667, 0.433], ["Si", 0.3333, 0.0, 0.433], ["Si", 0.1667, 0.1667, 0.433], ["Si", 0.3333, 0.5, 0.433], ["Si", 0.5, 0.8333, 0.433], ["Si", 0.5, 0.3333, 0.433], ["Si", 0.6667, 0.6667, 0.433], ["Si", 0.8333, 0.0, 0.433], ["Si", 0.6667, 0.1667, 0.433], ["Si", 0.8333, 0.5, 0.433], ["Si", 0.0, 0.8333, 0.433], ["Si", 0.0, 0.3333, 0.433], ["C", 1.0, 0.5, 0.4194], ["C", 0.1667, 0.8333, 0.4194], ["C", 0.0, 0.0, 0.4194], ["C", 0.1667, 0.3333, 0.4194], ["C", 0.3333, 0.6667, 0.4194], ["C", 0.3333, 0.1667, 0.4194], ["C", 0.5, 0.5, 0.4194], ["C", 0.6667, 0.8333, 0.4194], ["C", 0.5, 1.0, 0.4194], ["C", 0.6667, 0.3333, 0.4194], ["C", 0.8333, 0.6667, 0.4194], ["C", 0.8333, 0.1667, 0.4194], ["Si", 1.0, 0.5, 0.3781], ["Si", 0.1667, 0.8333, 0.3781], ["Si", 0.0, 0.0, 0.3781], ["Si", 0.1667, 0.3333, 0.3781], ["Si", 0.3333, 0.6667, 0.3781], ["Si", 0.3333, 0.1667, 0.3781], ["Si", 0.5, 0.5, 0.3781], ["Si", 0.6667, 0.8333, 0.3781], ["Si", 0.5, 1.0, 0.3781], ["Si", 0.6667, 0.3333, 0.3781], ["Si", 0.8333, 0.6667, 0.3781], ["Si", 0.8333, 0.1667, 0.3781], ["C", 0.1667, 0.6667, 0.3644], ["C", 0.3333, 0.0, 0.3644], ["C", 0.1667, 0.1667, 0.3644], ["C", 0.3333, 0.5, 0.3644], ["C", 0.5, 0.8333, 0.3644], ["C", 0.5, 0.3333, 0.3644], ["C", 0.6667, 0.6667, 0.3644], ["C", 0.8333, 0.0, 0.3644], ["C", 0.6667, 0.1667, 0.3644], ["C", 0.8333, 0.5, 0.3644], ["C", 0.0, 0.8333, 0.3644], ["C", 0.0, 0.3333, 0.3644], ["H", 0.1667, 0.6667, 0.341], ["H", 0.3333, 0.0, 0.341], ["H", 0.1667, 0.1667, 0.341], ["H", 0.3333, 0.5, 0.341], ["H", 0.5, 0.8333, 0.341], ["H", 0.5, 0.3333, 0.341], ["H", 0.6667, 0.6667, 0.341], ["H", 0.8333, 0.0, 0.341], ["H", 0.6667, 0.1667, 0.341], ["H", 0.8333, 0.5, 0.341], ["H", 0.0, 0.8333, 0.341], ["H", 0.0, 0.3333, 0.341], ["Si", 1.0, 0.4952, 0.0017], ["Si", 0.1607, 0.8364, 0.0005], ["Si", 0.9997, 0.9968, 1.0], ["Si", 0.1713, 0.3335, 0.0001], ["Si", 0.3285, 0.6775, 0.9969], ["Si", 0.3322, 0.1731, 0.9992], ["Si", 0.5025, 0.5088, 0.0003], ["Si", 0.6625, 0.8276, 0.9987], ["Si", 0.5101, 0.0069, 0.9983], ["Si", 0.6705, 0.3416, 0.001], ["Si", 0.8313, 0.6626, 0.0035], ["Si", 0.8404, 0.1736, 0.0015], ["C", 0.1635, 0.6695, 0.013], ["C", 0.3366, 0.0043, 0.0111], ["C", 0.1652, 0.1653, 0.0141], ["C", 0.3335, 0.508, 0.0121], ["C", 0.4994, 0.8358, 0.0123], ["C", 0.5, 0.3382, 0.013], ["C", 0.6672, 0.6687, 0.0152], ["C", 0.8309, 0.9986, 0.0117], ["C", 0.6704, 0.173, 0.0135], ["C", 0.8364, 0.4995, 0.0159], ["C", 0.9966, 0.833, 0.0154], ["C", 0.0073, 0.3347, 0.0155], ["Si", 0.1665, 0.6671, 0.0547], ["Si", 0.3344, 0.0011, 0.054], ["Si", 0.1662, 0.1663, 0.055], ["Si", 0.3332, 0.5022, 0.0542], ["Si", 0.4995, 0.8333, 0.0541], ["Si", 0.4998, 0.3343, 0.0547], ["Si", 0.6663, 0.6672, 0.0556], ["Si", 0.8326, 0.9992, 0.0543], ["Si", 0.667, 0.1677, 0.0549], ["Si", 0.834, 0.4995, 0.0561], ["Si", 0.9996, 0.8334, 0.0558], ["Si", 0.0017, 0.3335, 0.0557], ["C", 0.1667, 0.5, 0.0685], ["C", 0.3333, 0.8333, 0.0685], ["C", 0.1667, 1.0, 0.0685], ["C", 0.3333, 0.3333, 0.0685], ["C", 0.5, 0.6667, 0.0685], ["C", 0.5, 0.1667, 0.0685], ["C", 0.6667, 0.5, 0.0685], ["C", 0.8333, 0.8333, 0.0685], ["C", 0.6667, 1.0, 0.0685], ["C", 0.8333, 0.3333, 0.0685], ["C", 0.0, 0.6667, 0.0685], ["C", 0.0, 0.1667, 0.0685], ["Si", 0.1667, 0.5, 0.1099], ["Si", 0.3333, 0.8333, 0.1099], ["Si", 0.1667, 1.0, 0.1099], ["Si", 0.3333, 0.3333, 0.1099], ["Si", 0.5, 0.6667, 0.1099], ["Si", 0.5, 0.1667, 0.1099], ["Si", 0.6667, 0.5, 0.1099], ["Si", 0.8333, 0.8333, 0.1099], ["Si", 0.6667, 1.0, 0.1099], ["Si", 0.8333, 0.3333, 0.1099], ["Si", 0.0, 0.6667, 0.1099], ["Si", 0.0, 0.1667, 0.1099], ["C", 0.1667, 0.6667, 0.1236], ["C", 0.3333, 0.0, 0.1236], ["C", 0.1667, 0.1667, 0.1236], ["C", 0.3333, 0.5, 0.1236], ["C", 0.5, 0.8333, 0.1236], ["C", 0.5, 0.3333, 0.1236], ["C", 0.6667, 0.6667, 0.1236], ["C", 0.8333, 0.0, 0.1236], ["C", 0.6667, 0.1667, 0.1236], ["C", 0.8333, 0.5, 0.1236], ["C", 0.0, 0.8333, 0.1236], ["C", 0.0, 0.3333, 0.1236], ["Si", 0.1667, 0.6667, 0.1648], ["Si", 0.3333, 0.0, 0.1648], ["Si", 0.1667, 0.1667, 0.1648], ["Si", 0.3333, 0.5, 0.1648], ["Si", 0.5, 0.8333, 0.1648], ["Si", 0.5, 0.3333, 0.1648], ["Si", 0.6667, 0.6667, 0.1648], ["Si", 0.8333, 0.0, 0.1648], ["Si", 0.6667, 0.1667, 0.1648], ["Si", 0.8333, 0.5, 0.1648], ["Si", 0.0, 0.8333, 0.1648], ["Si", 0.0, 0.3333, 0.1648], ["C", 1.0, 0.5, 0.1784], ["C", 0.1667, 0.8333, 0.1784], ["C", 0.0, 0.0, 0.1784], ["C", 0.1667, 0.3333, 0.1784], ["C", 0.3333, 0.6667, 0.1784], ["C", 0.3333, 0.1667, 0.1784], ["C", 0.5, 0.5, 0.1784], ["C", 0.6667, 0.8333, 0.1784], ["C", 0.5, 1.0, 0.1784], ["C", 0.6667, 0.3333, 0.1784], ["C", 0.8333, 0.6667, 0.1784], ["C", 0.8333, 0.1667, 0.1784], ["Si", 1.0, 0.5, 0.2197], ["Si", 0.1667, 0.8333, 0.2197], ["Si", 0.0, 0.0, 0.2197], ["Si", 0.1667, 0.3333, 0.2197], ["Si", 0.3333, 0.6667, 0.2197], ["Si", 0.3333, 0.1667, 0.2197], ["Si", 0.5, 0.5, 0.2197], ["Si", 0.6667, 0.8333, 0.2197], ["Si", 0.5, 1.0, 0.2197], ["Si", 0.6667, 0.3333, 0.2197], ["Si", 0.8333, 0.6667, 0.2197], ["Si", 0.8333, 0.1667, 0.2197], ["C", 0.1667, 0.6667, 0.2335], ["C", 0.3333, 0.0, 0.2335], ["C", 0.1667, 0.1667, 0.2335], ["C", 0.3333, 0.5, 0.2335], ["C", 0.5, 0.8333, 0.2335], ["C", 0.5, 0.3333, 0.2335], ["C", 0.6667, 0.6667, 0.2335], ["C", 0.8333, 0.0, 0.2335], ["C", 0.6667, 0.1667, 0.2335], ["C", 0.8333, 0.5, 0.2335], ["C", 0.0, 0.8333, 0.2335], ["C", 0.0, 0.3333, 0.2335], ["H", 0.1667, 0.6667, 0.2568], ["H", 0.3333, 0.0, 0.2568], ["H", 0.1667, 0.1667, 0.2568], ["H", 0.3333, 0.5, 0.2568], ["H", 0.5, 0.8333, 0.2568], ["H", 0.5, 0.3333, 0.2568], ["H", 0.6667, 0.6667, 0.2568], ["H", 0.8333, 0.0, 0.2568], ["H", 0.6667, 0.1667, 0.2568], ["H", 0.8333, 0.5, 0.2568], ["H", 0.0, 0.8333, 0.2568], ["H", 0.0, 0.3333, 0.2568], ["B", 0.0301, 0.5116, 0.6618], ["O", 0.4689, 0.3597, 0.8806], ["B", 0.9017, 0.5617, 0.8034], ["O", 0.6681, 0.6384, 0.8567], ["B", 0.0318, 0.8116, 0.6452], ["O", 0.2886, 0.2035, 0.8025], ["O", 0.2328, 0.0331, 0.7555], ["B", 0.2701, 0.9428, 0.7417], ["O", 0.5474, 0.0172, 0.9636], ["O", 0.7107, 0.099, 0.9227], ["O", 0.7141, 0.9706, 0.6756], ["O", 0.57, 0.2802, 0.7276], ["Si", 0.2725, 0.746, 0.9288], ["B", 0.3822, 0.0569, 0.9153], ["Si", 0.9605, 0.1517, 0.7776], ["Si", 0.9626, 0.6642, 0.9129], ["B", 0.0243, 0.7176, 0.7345], ["O", 0.0272, 0.049, 0.7852], ["B", 0.7415, 0.7682, 0.842], ["O", 0.5399, 0.6486, 0.9196], ["O", 0.4498, 0.4841, 0.7059], ["O", 0.9291, 0.3286, 0.9227], ["Si", 0.7229, 0.001, 0.819], ["O", 0.9997, 0.0484, 0.6317], ["O", 0.6403, 0.7915, 0.9633], ["O", 0.1483, 0.8736, 0.8576], ["O", 0.3309, 0.687, 0.6304], ["Si", 0.981, 0.7532, 0.8506], ["O", 0.3234, 0.1977, 0.9638], ["O", 0.9909, 0.4652, 0.9664], ["O", 0.8171, 0.6359, 0.9683], ["O", 0.9861, 0.8194, 0.9252], ["B", 0.5927, 0.3868, 0.7471], ["O", 0.8446, 0.1064, 0.8424], ["B", 0.5238, 0.6921, 0.7509], ["O", 0.5171, 0.4841, 0.6334], ["O", 0.7923, 0.1316, 0.6328], ["O", 0.7063, 0.5241, 0.7414], ["B", 0.3467, 0.493, 0.722], ["O", 0.0803, 0.9095, 0.6676], ["B", 0.5756, 0.5459, 0.6902], ["O", 0.8894, 0.8319, 0.8418], ["O", 0.8069, 0.2367, 0.8792], ["B", 0.5954, 0.0886, 0.9372], ["O", 0.6651, 0.6918, 0.6849], ["O", 0.5111, 0.5315, 0.9645], ["O", 0.1625, 0.6058, 0.6747], ["O", 0.3822, 0.0232, 0.8403], ["O", 0.925, 0.6549, 0.8793], ["O", 0.1327, 0.8405, 0.9656], ["Si", 0.0652, 0.1938, 0.6532], ["B", 0.0671, 0.3365, 0.7308], ["O", 0.1711, 0.8057, 0.7336], ["B", 0.0407, 0.8786, 0.9513], ["O", 0.1026, 0.6509, 0.9211], ["O", 0.3492, 0.8908, 0.6701], ["O", 0.5142, 0.0197, 0.6332], ["B", 0.5073, 0.0945, 0.8245], ["B", 0.4355, 0.6369, 0.8999], ["O", 0.5867, 0.028, 0.8213], ["O", 0.1756, 0.1882, 0.6753], ["O", 0.0294, 0.3025, 0.7961], ["O", 0.9364, 0.7318, 0.7541], ["B", 0.8071, 0.094, 0.6608], ["B", 0.5636, 0.6602, 0.9488], ["Si", 0.4759, 0.129, 0.7107], ["O", 0.9397, 0.4656, 0.7919], ["O", 0.5613, 0.1133, 0.6821], ["B", 0.7721, 0.5081, 0.9529], ["O", 0.8689, 0.2041, 0.9669], ["B", 0.8143, 0.2187, 0.9079], ["O", 0.0061, 0.4985, 0.6327], ["B", 0.969, 0.3763, 0.8084], ["B", 0.8649, 0.2351, 0.853], ["O", 0.6754, 0.8356, 0.8286], ["B", 0.2386, 0.9446, 0.8351], ["Si", 0.4603, 0.3125, 0.804], ["O", 0.3892, 0.6028, 0.7428], ["O", 0.1529, 0.3354, 0.6326], ["Si", 0.5061, 0.4993, 0.8596], ["O", 0.5084, 0.3669, 0.7708], ["O", 0.4556, 0.7302, 0.6791], ["O", 0.3171, 0.1218, 0.9013], ["O", 0.5213, 0.1472, 0.9242], ["O", 0.3317, 0.109, 0.695], ["O", 0.7901, 0.5719, 0.7905], ["O", 0.9963, 0.4129, 0.7288], ["B", 0.595, 0.4297, 0.648], ["O", 0.9307, 0.3602, 0.8373], ["O", 0.8896, 0.7234, 0.6351], ["Si", 0.2269, 0.0736, 0.6678], ["O", 0.3086, 0.1271, 0.6353], ["O", 0.6537, 0.3574, 0.6337], ["O", 0.5498, 0.2301, 0.8134], ["O", 0.3566, 0.7013, 0.9057], ["O", 0.9771, 0.6444, 0.8259], ["O", 0.7908, 0.0554, 0.7865], ["Si", 0.3187, 0.7283, 0.6635], ["B", 0.8051, 0.6119, 0.7617], ["O", 0.69, 0.3728, 0.9655], ["O", 0.3151, 0.7063, 0.9616], ["O", 0.0056, 0.9741, 0.9645], ["O", 0.0011, 0.204, 0.744], ["O", 0.9381, 0.1853, 0.6734], ["O", 0.4129, 0.9952, 0.7337], ["O", 0.9217, 0.4321, 0.6806], ["O", 0.1417, 0.8082, 0.63], ["O", 0.6474, 0.7731, 0.7589], ["O", 0.8159, 0.5225, 0.9253], ["B", 0.9621, 0.4841, 0.7088], ["O", 0.9632, 0.6081, 0.7147], ["Si", 0.1782, 0.0517, 0.7871], ["B", 0.9326, 0.3333, 0.9521], ["B", 0.2748, 0.2813, 0.9495], ["O", 0.4755, 0.4358, 0.8266], ["O", 0.3187, 0.9122, 0.9212], ["O", 0.3121, 0.3226, 0.9213], ["Si", 0.6224, 0.799, 0.6682], ["B", 0.3706, 0.2698, 0.9009], ["O", 0.6436, 0.8019, 0.633], ["B", 0.4781, 0.0105, 0.6619], ["O", 0.6107, 0.4507, 0.677], ["O", 0.4124, 0.5672, 0.8737], ["O", 0.2058, 0.3925, 0.7197], ["O", 0.1778, 0.9284, 0.8078], ["O", 0.1893, 0.3257, 0.9643]]}, "structure_after_r2scan": {"lattice_angstrom": [[9.228, 5.328, 0.0], [-9.228, 5.328, 0.0], [0.0, 0.0, 45.839]], "sites_fractional": [["Si", 0.9996, 0.4982, 0.5981], ["Si", 0.1642, 0.8284, 0.5949], ["Si", 0.9993, 0.0082, 0.5965], ["Si", 0.1653, 0.3345, 0.5972], ["Si", 0.3325, 0.6692, 0.5959], ["Si", 0.3274, 0.1568, 0.5993], ["Si", 0.5019, 0.4956, 0.5979], ["Si", 0.6612, 0.8256, 0.598], ["Si", 0.501, 0.001, 0.5971], ["Si", 0.6642, 0.337, 0.5982], ["Si", 0.845, 0.6779, 0.5995], ["Si", 0.8243, 0.1594, 0.5982], ["C", 0.1638, 0.6622, 0.5825], ["C", 0.3326, 0.9966, 0.584], ["C", 0.1691, 0.1695, 0.5839], ["C", 0.3354, 0.501, 0.5851], ["C", 0.501, 0.8345, 0.5836], ["C", 0.494, 0.3265, 0.5843], ["C", 0.6699, 0.6641, 0.585], ["C", 0.8273, 0.9955, 0.584], ["C", 0.6658, 0.1705, 0.5844], ["C", 0.835, 0.5042, 0.5856], ["C", 0.0025, 0.841, 0.5832], ["C", 0.9952, 0.3292, 0.5847], ["Si", 0.1658, 0.6654, 0.5422], ["Si", 0.3335, 0.9999, 0.5428], ["Si", 0.1678, 0.1673, 0.5429], ["Si", 0.3339, 0.4998, 0.5432], ["Si", 0.5006, 0.8339, 0.5427], ["Si", 0.4981, 0.3313, 0.5432], ["Si", 0.668, 0.6661, 0.5434], ["Si", 0.8318, 0.9988, 0.5429], ["Si", 0.6668, 0.1679, 0.5431], ["Si", 0.8336, 0.5011, 0.5436], ["Si", 0.9998, 0.8347, 0.5425], ["Si", 0.9985, 0.3322, 0.5432], ["C", 0.1667, 0.5, 0.5293], ["C", 0.3333, 0.8333, 0.5293], ["C", 0.1667, 1.0, 0.5293], ["C", 0.3333, 0.3333, 0.5293], ["C", 0.5, 0.6667, 0.5293], ["C", 0.5, 0.1667, 0.5293], ["C", 0.6667, 0.5, 0.5293], ["C", 0.8333, 0.8333, 0.5293], ["C", 0.6667, 1.0, 0.5293], ["C", 0.8333, 0.3333, 0.5293], ["C", 0.0, 0.6667, 0.5293], ["C", 0.0, 0.1667, 0.5293], ["Si", 0.1667, 0.5, 0.488], ["Si", 0.3333, 0.8333, 0.488], ["Si", 0.1667, 1.0, 0.488], ["Si", 0.3333, 0.3333, 0.488], ["Si", 0.5, 0.6667, 0.488], ["Si", 0.5, 0.1667, 0.488], ["Si", 0.6667, 0.5, 0.488], ["Si", 0.8333, 0.8333, 0.488], ["Si", 0.6667, 1.0, 0.488], ["Si", 0.8333, 0.3333, 0.488], ["Si", 0.0, 0.6667, 0.488], ["Si", 0.0, 0.1667, 0.488], ["C", 0.1667, 0.6667, 0.4742], ["C", 0.3333, 0.0, 0.4742], ["C", 0.1667, 0.1667, 0.4742], ["C", 0.3333, 0.5, 0.4742], ["C", 0.5, 0.8333, 0.4742], ["C", 0.5, 0.3333, 0.4742], ["C", 0.6667, 0.6667, 0.4742], ["C", 0.8333, 0.0, 0.4742], ["C", 0.6667, 0.1667, 0.4742], ["C", 0.8333, 0.5, 0.4742], ["C", 0.0, 0.8333, 0.4742], ["C", 0.0, 0.3333, 0.4742], ["Si", 0.1667, 0.6667, 0.433], ["Si", 0.3333, 0.0, 0.433], ["Si", 0.1667, 0.1667, 0.433], ["Si", 0.3333, 0.5, 0.433], ["Si", 0.5, 0.8333, 0.433], ["Si", 0.5, 0.3333, 0.433], ["Si", 0.6667, 0.6667, 0.433], ["Si", 0.8333, 0.0, 0.433], ["Si", 0.6667, 0.1667, 0.433], ["Si", 0.8333, 0.5, 0.433], ["Si", 0.0, 0.8333, 0.433], ["Si", 0.0, 0.3333, 0.433], ["C", 1.0, 0.5, 0.4194], ["C", 0.1667, 0.8333, 0.4194], ["C", 0.0, 0.0, 0.4194], ["C", 0.1667, 0.3333, 0.4194], ["C", 0.3333, 0.6667, 0.4194], ["C", 0.3333, 0.1667, 0.4194], ["C", 0.5, 0.5, 0.4194], ["C", 0.6667, 0.8333, 0.4194], ["C", 0.5, 1.0, 0.4194], ["C", 0.6667, 0.3333, 0.4194], ["C", 0.8333, 0.6667, 0.4194], ["C", 0.8333, 0.1667, 0.4194], ["Si", 1.0, 0.5, 0.3781], ["Si", 0.1667, 0.8333, 0.3781], ["Si", 0.0, 0.0, 0.3781], ["Si", 0.1667, 0.3333, 0.3781], ["Si", 0.3333, 0.6667, 0.3781], ["Si", 0.3333, 0.1667, 0.3781], ["Si", 0.5, 0.5, 0.3781], ["Si", 0.6667, 0.8333, 0.3781], ["Si", 0.5, 1.0, 0.3781], ["Si", 0.6667, 0.3333, 0.3781], ["Si", 0.8333, 0.6667, 0.3781], ["Si", 0.8333, 0.1667, 0.3781], ["C", 0.1667, 0.6667, 0.3644], ["C", 0.3333, 0.0, 0.3644], ["C", 0.1667, 0.1667, 0.3644], ["C", 0.3333, 0.5, 0.3644], ["C", 0.5, 0.8333, 0.3644], ["C", 0.5, 0.3333, 0.3644], ["C", 0.6667, 0.6667, 0.3644], ["C", 0.8333, 0.0, 0.3644], ["C", 0.6667, 0.1667, 0.3644], ["C", 0.8333, 0.5, 0.3644], ["C", 0.0, 0.8333, 0.3644], ["C", 0.0, 0.3333, 0.3644], ["H", 0.1667, 0.6667, 0.341], ["H", 0.3333, 0.0, 0.341], ["H", 0.1667, 0.1667, 0.341], ["H", 0.3333, 0.5, 0.341], ["H", 0.5, 0.8333, 0.341], ["H", 0.5, 0.3333, 0.341], ["H", 0.6667, 0.6667, 0.341], ["H", 0.8333, 0.0, 0.341], ["H", 0.6667, 0.1667, 0.341], ["H", 0.8333, 0.5, 0.341], ["H", 0.0, 0.8333, 0.341], ["H", 0.0, 0.3333, 0.341], ["Si", 0.9985, 0.493, 0.0015], ["Si", 0.1616, 0.8351, 0.0003], ["Si", 0.9991, 0.9944, 0.9997], ["Si", 0.1704, 0.3307, 0.0], ["Si", 0.3286, 0.6734, 0.9972], ["Si", 0.3318, 0.1703, 0.9996], ["Si", 0.5017, 0.5061, 0.0004], ["Si", 0.6621, 0.8258, 0.9988], ["Si", 0.5086, 0.0037, 0.9989], ["Si", 0.6693, 0.3394, 0.001], ["Si", 0.8308, 0.6608, 0.0033], ["Si", 0.8389, 0.1709, 0.0016], ["C", 0.1633, 0.6673, 0.0126], ["C", 0.3365, 0.0023, 0.0114], ["C", 0.1642, 0.1628, 0.0142], ["C", 0.3326, 0.5049, 0.0122], ["C", 0.4988, 0.833, 0.0126], ["C", 0.4994, 0.3361, 0.0132], ["C", 0.6669, 0.6668, 0.0152], ["C", 0.8309, 0.9968, 0.0116], ["C", 0.6695, 0.171, 0.0136], ["C", 0.8357, 0.4979, 0.0159], ["C", 0.9967, 0.8309, 0.0152], ["C", 0.0065, 0.3328, 0.0153], ["Si", 0.1661, 0.6666, 0.0545], ["Si", 0.3342, 0.0006, 0.0541], ["Si", 0.1657, 0.1657, 0.055], ["Si", 0.3329, 0.5015, 0.0542], ["Si", 0.4994, 0.8327, 0.0542], ["Si", 0.4998, 0.3339, 0.0547], ["Si", 0.6663, 0.6668, 0.0555], ["Si", 0.8327, 0.9988, 0.0542], ["Si", 0.667, 0.1676, 0.0548], ["Si", 0.8339, 0.4993, 0.0559], ["Si", 0.9994, 0.8329, 0.0556], ["Si", 0.0018, 0.3333, 0.0556], ["C", 0.1667, 0.5, 0.0685], ["C", 0.3333, 0.8333, 0.0685], ["C", 0.1667, 1.0, 0.0685], ["C", 0.3333, 0.3333, 0.0685], ["C", 0.5, 0.6667, 0.0685], ["C", 0.5, 0.1667, 0.0685], ["C", 0.6667, 0.5, 0.0685], ["C", 0.8333, 0.8333, 0.0685], ["C", 0.6667, 1.0, 0.0685], ["C", 0.8333, 0.3333, 0.0685], ["C", 0.0, 0.6667, 0.0685], ["C", 0.0, 0.1667, 0.0685], ["Si", 0.1667, 0.5, 0.1099], ["Si", 0.3333, 0.8333, 0.1099], ["Si", 0.1667, 1.0, 0.1099], ["Si", 0.3333, 0.3333, 0.1099], ["Si", 0.5, 0.6667, 0.1099], ["Si", 0.5, 0.1667, 0.1099], ["Si", 0.6667, 0.5, 0.1099], ["Si", 0.8333, 0.8333, 0.1099], ["Si", 0.6667, 1.0, 0.1099], ["Si", 0.8333, 0.3333, 0.1099], ["Si", 0.0, 0.6667, 0.1099], ["Si", 0.0, 0.1667, 0.1099], ["C", 0.1667, 0.6667, 0.1236], ["C", 0.3333, 0.0, 0.1236], ["C", 0.1667, 0.1667, 0.1236], ["C", 0.3333, 0.5, 0.1236], ["C", 0.5, 0.8333, 0.1236], ["C", 0.5, 0.3333, 0.1236], ["C", 0.6667, 0.6667, 0.1236], ["C", 0.8333, 0.0, 0.1236], ["C", 0.6667, 0.1667, 0.1236], ["C", 0.8333, 0.5, 0.1236], ["C", 0.0, 0.8333, 0.1236], ["C", 0.0, 0.3333, 0.1236], ["Si", 0.1667, 0.6667, 0.1648], ["Si", 0.3333, 0.0, 0.1648], ["Si", 0.1667, 0.1667, 0.1648], ["Si", 0.3333, 0.5, 0.1648], ["Si", 0.5, 0.8333, 0.1648], ["Si", 0.5, 0.3333, 0.1648], ["Si", 0.6667, 0.6667, 0.1648], ["Si", 0.8333, 0.0, 0.1648], ["Si", 0.6667, 0.1667, 0.1648], ["Si", 0.8333, 0.5, 0.1648], ["Si", 0.0, 0.8333, 0.1648], ["Si", 0.0, 0.3333, 0.1648], ["C", 1.0, 0.5, 0.1784], ["C", 0.1667, 0.8333, 0.1784], ["C", 0.0, 0.0, 0.1784], ["C", 0.1667, 0.3333, 0.1784], ["C", 0.3333, 0.6667, 0.1784], ["C", 0.3333, 0.1667, 0.1784], ["C", 0.5, 0.5, 0.1784], ["C", 0.6667, 0.8333, 0.1784], ["C", 0.5, 1.0, 0.1784], ["C", 0.6667, 0.3333, 0.1784], ["C", 0.8333, 0.6667, 0.1784], ["C", 0.8333, 0.1667, 0.1784], ["Si", 1.0, 0.5, 0.2197], ["Si", 0.1667, 0.8333, 0.2197], ["Si", 0.0, 0.0, 0.2197], ["Si", 0.1667, 0.3333, 0.2197], ["Si", 0.3333, 0.6667, 0.2197], ["Si", 0.3333, 0.1667, 0.2197], ["Si", 0.5, 0.5, 0.2197], ["Si", 0.6667, 0.8333, 0.2197], ["Si", 0.5, 1.0, 0.2197], ["Si", 0.6667, 0.3333, 0.2197], ["Si", 0.8333, 0.6667, 0.2197], ["Si", 0.8333, 0.1667, 0.2197], ["C", 0.1667, 0.6667, 0.2335], ["C", 0.3333, 0.0, 0.2335], ["C", 0.1667, 0.1667, 0.2335], ["C", 0.3333, 0.5, 0.2335], ["C", 0.5, 0.8333, 0.2335], ["C", 0.5, 0.3333, 0.2335], ["C", 0.6667, 0.6667, 0.2335], ["C", 0.8333, 0.0, 0.2335], ["C", 0.6667, 0.1667, 0.2335], ["C", 0.8333, 0.5, 0.2335], ["C", 0.0, 0.8333, 0.2335], ["C", 0.0, 0.3333, 0.2335], ["H", 0.1667, 0.6667, 0.2568], ["H", 0.3333, 0.0, 0.2568], ["H", 0.1667, 0.1667, 0.2568], ["H", 0.3333, 0.5, 0.2568], ["H", 0.5, 0.8333, 0.2568], ["H", 0.5, 0.3333, 0.2568], ["H", 0.6667, 0.6667, 0.2568], ["H", 0.8333, 0.0, 0.2568], ["H", 0.6667, 0.1667, 0.2568], ["H", 0.8333, 0.5, 0.2568], ["H", 0.0, 0.8333, 0.2568], ["H", 0.0, 0.3333, 0.2568], ["B", 0.029, 0.5059, 0.6625], ["O", 0.4702, 0.3351, 0.8827], ["B", 0.9383, 0.5285, 0.8049], ["O", 0.6775, 0.6043, 0.8576], ["B", 0.0333, 0.8102, 0.6452], ["O", 0.3054, 0.1694, 0.8017], ["O", 0.2459, 0.0014, 0.7542], ["B", 0.29, 0.9157, 0.7407], ["O", 0.5457, 0.0107, 0.9643], ["O", 0.7057, 0.0848, 0.9233], ["O", 0.7109, 0.9618, 0.6754], ["O", 0.5764, 0.2656, 0.7279], ["Si", 0.2741, 0.7278, 0.9285], ["B", 0.3815, 0.0391, 0.9152], ["Si", 0.9785, 0.104, 0.7789], ["Si", 0.9658, 0.6577, 0.9134], ["B", 0.0552, 0.6789, 0.7388], ["O", 0.0428, 0.0006, 0.7876], ["B", 0.7491, 0.7301, 0.8417], ["O", 0.5466, 0.6462, 0.9196], ["O", 0.4577, 0.4823, 0.7093], ["O", 0.9201, 0.3196, 0.9225], ["Si", 0.7412, 0.9656, 0.8195], ["O", 0.0025, 0.0419, 0.6317], ["O", 0.641, 0.7883, 0.9634], ["O", 0.1621, 0.8568, 0.856], ["O", 0.3284, 0.6805, 0.6305], ["Si", 0.9982, 0.7272, 0.8494], ["O", 0.3227, 0.1929, 0.9643], ["O", 0.9847, 0.4598, 0.9662], ["O", 0.8171, 0.6337, 0.9681], ["O", 0.9887, 0.814, 0.9248], ["B", 0.6118, 0.3692, 0.7488], ["O", 0.8718, 0.0664, 0.8417], ["B", 0.523, 0.6186, 0.7634], ["O", 0.5164, 0.4815, 0.6335], ["O", 0.7927, 0.1272, 0.6331], ["O", 0.7308, 0.5032, 0.7435], ["B", 0.3498, 0.4616, 0.7279], ["O", 0.0841, 0.9061, 0.6682], ["B", 0.5744, 0.5388, 0.691], ["O", 0.8953, 0.7881, 0.8376], ["O", 0.8294, 0.1834, 0.8798], ["B", 0.5929, 0.0784, 0.9379], ["O", 0.6632, 0.6841, 0.685], ["O", 0.5098, 0.5277, 0.9646], ["O", 0.1598, 0.6064, 0.6746], ["O", 0.4057, 0.9876, 0.8419], ["O", 0.9385, 0.643, 0.8793], ["O", 0.1383, 0.8433, 0.9652], ["Si", 0.0674, 0.1861, 0.6531], ["B", 0.0675, 0.2828, 0.7315], ["O", 0.2005, 0.7722, 0.7356], ["B", 0.0423, 0.8759, 0.9511], ["O", 0.1025, 0.6418, 0.9228], ["O", 0.3536, 0.8869, 0.6697], ["O", 0.514, 0.0129, 0.6322], ["B", 0.5305, 0.0687, 0.8262], ["B", 0.4369, 0.6174, 0.9], ["O", 0.6196, 0.0138, 0.8219], ["O", 0.1795, 0.1843, 0.6754], ["O", 0.0481, 0.2558, 0.797], ["O", 0.9654, 0.7026, 0.7563], ["B", 0.8066, 0.085, 0.6607], ["B", 0.566, 0.6568, 0.9491], ["Si", 0.4828, 0.1199, 0.7096], ["O", 0.9837, 0.4376, 0.7937], ["O", 0.5669, 0.1112, 0.6804], ["B", 0.771, 0.5053, 0.953], ["O", 0.8658, 0.1996, 0.9668], ["B", 0.818, 0.1959, 0.9084], ["O", 0.9999, 0.4962, 0.6335], ["B", 0.9972, 0.3369, 0.8097], ["B", 0.8896, 0.1919, 0.8535], ["O", 0.6806, 0.7999, 0.8305], ["B", 0.2637, 0.9157, 0.8348], ["Si", 0.4746, 0.2841, 0.8057], ["O", 0.3887, 0.5358, 0.7546], ["O", 0.1522, 0.3293, 0.6329], ["Si", 0.512, 0.4727, 0.8609], ["O", 0.5325, 0.3488, 0.7734], ["O", 0.4526, 0.7197, 0.679], ["O", 0.3081, 0.099, 0.9025], ["O", 0.5178, 0.1356, 0.9246], ["O", 0.337, 0.1036, 0.6952], ["O", 0.823, 0.5298, 0.7916], ["O", 0.9655, 0.3194, 0.7256], ["B", 0.592, 0.4246, 0.6479], ["O", 0.9531, 0.3191, 0.8384], ["O", 0.8909, 0.7229, 0.6352], ["Si", 0.2313, 0.0701, 0.668], ["O", 0.3105, 0.1242, 0.6353], ["O", 0.6528, 0.3545, 0.6337], ["O", 0.564, 0.2035, 0.8161], ["O", 0.3415, 0.6633, 0.9055], ["O", 0.0088, 0.6144, 0.8275], ["O", 0.8068, 0.009, 0.7866], ["Si", 0.3181, 0.7226, 0.6635], ["B", 0.8343, 0.5813, 0.7639], ["O", 0.6875, 0.3704, 0.9655], ["O", 0.3178, 0.6969, 0.9617], ["O", 0.0041, 0.9692, 0.9642], ["O", 0.026, 0.1548, 0.7455], ["O", 0.9381, 0.1704, 0.6734], ["O", 0.4297, 0.979, 0.7305], ["O", 0.927, 0.4146, 0.6815], ["O", 0.1424, 0.807, 0.6299], ["O", 0.6471, 0.6953, 0.7717], ["O", 0.8152, 0.5196, 0.9252], ["B", 0.9657, 0.4299, 0.7107], ["O", 0.9966, 0.5526, 0.7242], ["Si", 0.1992, 0.0146, 0.7869], ["B", 0.9263, 0.328, 0.952], ["B", 0.2707, 0.2721, 0.9498], ["O", 0.4778, 0.4023, 0.8283], ["O", 0.3305, 0.8945, 0.9195], ["O", 0.3045, 0.3049, 0.9211], ["Si", 0.6196, 0.7902, 0.6681], ["B", 0.3645, 0.2478, 0.9021], ["O", 0.6407, 0.7948, 0.633], ["B", 0.4815, 0.0058, 0.6608], ["O", 0.6039, 0.4414, 0.6772], ["O", 0.4232, 0.5481, 0.8739], ["O", 0.2087, 0.3723, 0.7225], ["O", 0.2175, 0.8973, 0.8061], ["O", 0.1879, 0.3207, 0.9641]]}, "definitions": "The barrier for holes is the channel's valence edge less the insulator's, and that for electrons is the insulator's conduction edge less the channel's. By our own rule, the glass's valence edge passes over one filled level for every 20 anions, which in oxides usually puts it 0.2 to 0.7 eV under the highest, and with nitrogen can put it further. Its conduction edge passes over up to as many empty levels that are spread over fewer than ten atoms.", "run_times": ["r²SCAN and HSE06 on the channel's crystal (8 atoms): 8 s on 16 vCPUs (Intel Xeon).", "melt, quench and vibrations of the glass with PET-MAD, 6 runs (122 atoms): 3,796 to 4,009 s each on 4 vCPUs (AMD EPYC).", "r²SCAN relaxation of the glass in the DFT code, 6 runs (122 atoms): 417 to 1,192 s each on 16 vCPUs (AMD EPYC, Intel Xeon).", "levels of the glass in the DFT code, once with HSE06 and twice with dielectric-dependent PBE0, 6 runs (122 atoms): 204 to 392 s each on 16 vCPUs (AMD EPYC).", "melt and quench of the insulator on the channel with PET-MAD, 10 runs (294 atoms): 834 to 2,207 s each on 16 vCPUs (AMD EPYC, Intel Xeon).", "r²SCAN relaxation of the stack in the DFT code, 10 runs (390 atoms): 211 to 672 s each on 16 vCPUs (AMD EPYC, Intel Xeon)."]}